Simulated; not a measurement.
{"formula": "Mn2BrF3", "space_group": "P-3m1", "property": "band gap", "method": {"name": "HSE06, without phonons or spin–orbit coupling", "program": "dft"}, "notes": ["The least direct gap is taken within one spin.", "Excitations within a partly filled d shell can absorb light far below this gap.", "The remaining notes are on the crystal's structure and ground state.", "r²SCAN+U+rVV10 can choose the wrong magnetic order, or give one to a crystal that really has none."], "caution": "The crystal's structure or ground state is in some doubt; see the notes after the results.", "structure": {"cell": {"a": 6.771, "c": 5.404}, "sites": [["Mn", "1a", 0, 0, 0], ["Mn", "3e", 0.5, 0, 0], ["Br", "2d", "1/3", "2/3", 0.3348], ["F", "6i", 0.169, 0.831, 0.8392]], "relaxed_in": "r²SCAN+U+rVV10 (U = 1.7 eV on Mn)", "starting_structure": "a calculated one from the Alexandria database"}, "values": {"band_gap_eV": 4.31, "gap_type": "indirect", "valence_top_at": "A", "conduction_bottom_at": "Γ", "least_direct_gap_eV": 4.38, "least_direct_gap_at": "Γ", "sizes_of_the_largest_moments_within_atomic_spheres_μB": {"Mn": 4.33}}, "ground_state": {"method": "r²SCAN+U+rVV10", "program": "dft", "energy_above_hull_meV_per_atom": 92, "band_gap_eV": 3.29, "magnetic_order": "ferromagnetic", "kind_of_order_is_decided_in_this_method": false}, "notes_on_the_results": {"notes": ["Both edges belong to the majority spin.", "The remaining notes are on the crystal's structure and ground state.", "The magnetic order is undecided, since the lowest states are too close to rank with confidence.", "The gap depends on the order: in r²SCAN+U+rVV10 and on the same k-points, another state, with opposed spins and no net moment, has a gap that is 0.35 eV wider."], "on_the_method": {"known_error": "We have no test on such salts of divalent manganese, and in our tests on ten ionic halides without moments, to which it gave 4 to 6 eV, HSE06 was 1.1 to 2.6 eV narrower than the measured band gap."}}, "run_times": {"this_property": ["HSE06 single point with band energies (12 atoms, 36 k-points, bands at 2 k-points, spin-polarised): 18 s on 16 vCPUs (AMD EPYC)."]}}